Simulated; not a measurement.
{"formula": "Ba2ZrOSe3", "space_group": "Immm", "property": "dielectric response", "method": {"name": "r²SCAN perturbation theory for the field, and r²SCAN+rVV10 finite displacements for the vibrations, at 0 K", "program": "dft", "known_error": "In our tests against measurements, in r²SCAN, electronic permittivities over 5, in transition metals' compounds, were typically 16% too high (12 crystals)."}, "notes": ["In our tests on crystals that have gaps under 1.5 eV and no Pb or Bi, the electronic permittivity was up to 40% off.", "The indices and the reflectance, at normal incidence, hold well below the gap and above the vibrations, and the polarisability is by Clausius and Mossotti's relation. A single permittivity is a mean over directions, and the single index and the reflectance follow from the mean electronic permittivity. The principal indices are listed lowest first, and the birefringence is their spread.", "Tensors have x along a and y in the plane of a and b, and a Born tensor is that of the atom at its site's listed position, with a row for each direction of the field. An element's sites are numbered in the structure's order.", "The listed frequencies are harmonic, at Γ and transverse, with each degenerate set given once, and a negative one is imaginary. Stability away from Γ wasn't calculated.", "The remaining notes are on the crystal's structure and ground state.", "The gap in r²SCAN+rVV10 is typically 20 to 30% too narrow, by our tests."], "caution": "Some of these results are doubtful; see the notes after them.", "structure": {"cell": {"a": 4.147, "b": 5.289, "c": 16.981}, "sites": [["Ba", "4i", 0, 0, 0.353], ["Zr", "2a", 0, 0, 0], ["O", "2b", 0, 0.5, 0.5], ["Se", "2d", 0.5, 0, 0.5], ["Se", "4i", 0, 0, 0.1624]], "relaxed_in": "r²SCAN+rVV10", "starting_structure": "a calculated one from the Alexandria database"}, "values": {"static_permittivity": null, "electronic_permittivity": 6.26, "ionic_permittivity": null, "refractive_index": 2.5, "principal_refractive_indices": [2.372, 2.521, 2.609], "birefringence": 0.237, "reflectance_below_the_gap": 0.184, "electronic_polarisability_Å3_per_formula_unit": 28.3, "static_permittivity_tensor": null, "electronic_permittivity_tensor": [[5.63, 0, 0], [0, 6.81, 0], [0, 0, 6.36]], "born_charges_e": [{"site": "Ba", "mean": 2.68, "tensor": [[2.47, 0, 0], [0, 2.77, 0], [0, 0, 2.79]]}, {"site": "Zr", "mean": 6.39, "tensor": [[7.38, 0, 0], [0, 6.67, 0], [0, 0, 5.11]]}, {"site": "O", "mean": -3.62, "tensor": [[-7.25, 0, 0], [0, -1.98, 0], [0, 0, -1.64]]}, {"site": "Se1", "mean": -2.72, "tensor": [[-1.48, 0, 0], [0, -4.68, 0], [0, 0, -2.01]]}, {"site": "Se2", "mean": -2.7, "tensor": [[-1.8, 0, 0], [0, -2.77, 0], [0, 0, -3.53]]}], "infrared_active_frequencies_cm-1": [-75, -33, 83, 93, 109, 118, 146, 166, 170, 241, 250, 261], "permittivity_that_each_adds": null, "other_optical_frequencies_cm-1": [55, 66, 106, 110, 119, 177], "highest_polar_longitudinal_frequency_cm-1": 487}, "ground_state": {"method": "r²SCAN+rVV10", "program": "dft", "energy_above_hull_meV_per_atom": 98, "magnetic_order": "none"}, "notes_on_the_results": {"notes": ["The least direct gap is only 1.22 eV in r²SCAN+rVV10, whose gaps are usually too narrow, so the electronic permittivity and the figures that grow with it may be too large. In our tests r²SCAN's ε∞ was 7% above measurement in GaAs, but 29% in Cu₂O, whose band edge has d states.", "The static permittivity is too unsure to count as a result. A vibration at Γ is imaginary, at 75i cm⁻¹, so in r²SCAN+rVV10 the crystal would distort, unless zero-point motion or heat holds it. The ions' response holds only at a minimum. Moving the atoms along the vibration at 75i cm⁻¹ would lower the space group to Imm2. From the electrons and the real vibrations alone, the static permittivity would be 24.1 along a, 21.7 along b and 18.4 along c, with a mean of 21.4. That leaves out a polar vibration that came out imaginary or at zero, so a real crystal's value may be far higher for a field along that vibration's dipole.", "The lowest optical vibration's kinetic energy is 79% Zr and 16% Se, and the highest one's 90% O.", "By site, the lowest vibration's kinetic energy is 79% Zr and 12% Se1.", "The structure's symmetry forbids piezoelectricity."]}, "run_times": {"this_property": ["r²SCAN+rVV10 finite-difference Γ-point phonons with their ground state (7 atoms, 120 k-points): 49 s on 16 vCPUs (Intel Xeon).", "r²SCAN DFPT permittivity and Born charges with their ground state (7 atoms, 120 k-points, further k-points of its own for the field's response): 17 s on 16 vCPUs (AMD EPYC).", "Together these used 18 vCPU-minutes."]}}